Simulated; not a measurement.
{"formula": "SrSnP", "space_group": "P4/nmm", "property": "Seebeck coefficient against doping and temperature", "of": {"carriers": "holes"}, "method": {"name": "Boltzmann equation at a constant relaxation time, on HSE06's bands with spin–orbit coupling, as our own script fitted them to its levels and r²SCAN's", "program": "The DFT code and BoltzTraP2 26.3.1", "known_error": "In our tests on five undoped semimetals at 300 K, it had the wrong sign in two, and missed the measured coefficients by 8 to 79 μV/K, while it gave another, Fe₂VAl, a false gap of about 1 eV. In later tests with the DFT code on ScAs and WSi₂, whose bands overlap by over 1 eV, it had the right signs, and missed their small coefficients by up to 7 μV/K. Our only test on a doped crystal whose bands overlap by over 0.1 eV in r²SCAN was Cu₃SbSe₄, which is really a semiconductor, and there it missed measured coefficients by up to 370 μV/K. Our checks add no k-points between the lines that a note describes, so a value can occasionally be off by several times what they show, above all where many bands cross near an edge, as in a supercell."}, "notes": ["Each mass is that of one parabolic band with as many holes and the same conductivity or Seebeck coefficient. Those are of the holes alone, and count the undoped crystal's own among them. The Seebeck mass is null where no such band was found.", "The values without an axis are for grains of all orientations side by side.", "While one sign of carrier conducts, the coefficient depends on how the relaxation time changes with energy, and not on its length. The second set of values has scattering in proportion to the density of states, which in doped crystals missed measurements by more, nearly always falling short, and sometimes had the wrong sign. Among undoped semimetals it had the measured sign in CoSi, NbP, NbAs, TaAs and ScAs, but on r²SCAN's bands not in Fe₂VAl.", "Doping only moves the Fermi level in the static crystal's bands, which is crude at 10²¹ per cm³. Phonon drag and polarons are left out, and whether the crystal can be so doped or so heated isn't calculated."], "caution": "Some of these results are doubtful; see the notes after them.", "values": {"net_doping_per_cm3": [1e+18, 1e+19, 1e+20, 1e+21], "seebeck_coefficient_microvolt_per_K": {"300 K": [-2, -2, -2, -4], "600 K": [-4, -4, -5, -8], "900 K": [-7, -7, -7, -11]}, "seebeck_coefficient_with_scattering_by_density_of_states_microvolt_per_K": {"300 K": [-5, -5, -5, -2], "600 K": [-6, -6, -6, -6], "900 K": [-9, -9, -9, -10]}, "seebeck_coefficient_by_axis_microvolt_per_K": {"a": {"300 K": [-2, -2, -2, -4], "600 K": [-5, -5, -5, -9], "900 K": [-9, -9, -9, -13]}, "c": {"300 K": [5, 5, 5, 1], "600 K": [9, 9, 8, 5], "900 K": [15, 15, 14, 12]}}, "conductivity_over_relaxation_time_1e18_per_ohm_m_s": {"300 K": [380, 380, 380, 370], "600 K": [380, 380, 380, 360], "900 K": [380, 380, 380, 360]}, "conductivity_over_relaxation_time_by_axis_1e18_per_ohm_m_s": {"a": {"300 K": [540, 540, 540, 510], "600 K": [540, 540, 530, 510], "900 K": [530, 530, 530, 500]}, "c": {"300 K": [72, 72, 73, 75], "600 K": [71, 71, 72, 75], "900 K": [70, 70, 71, 75]}}, "undoped_seebeck_coefficient_microvolt_per_K": {"300 K": -2, "600 K": -4, "900 K": -7}, "undoped_seebeck_coefficient_with_scattering_by_density_of_states_microvolt_per_K": {"300 K": -5, "600 K": -6, "900 K": -9}, "undoped_seebeck_coefficient_by_axis_microvolt_per_K": {"a": {"300 K": -2, "600 K": -5, "900 K": -9}, "c": {"300 K": 5, "600 K": 9, "900 K": 15}}, "undoped_conductivity_over_relaxation_time_1e18_per_ohm_m_s": {"300 K": 380, "600 K": 380, "900 K": 380}, "undoped_conductivity_over_relaxation_time_by_axis_1e18_per_ohm_m_s": {"a": {"300 K": 540, "600 K": 540, "900 K": 530}, "c": {"300 K": 72, "600 K": 71, "900 K": 70}}, "undoped_carriers_of_each_sign_per_cm3": {"300 K": 3.4e+21, "600 K": 3.4e+21, "900 K": 3.4e+21}, "fermi_level_below_the_valence_band_top_eV": {"300 K": [1.72, 1.72, 1.73, 1.84], "600 K": [1.72, 1.72, 1.73, 1.84], "900 K": [1.72, 1.72, 1.73, 1.84]}, "conductivity_mass_in_electron_masses": {"300 K": [0.48, 0.48, 0.49, 0.61], "600 K": [0.49, 0.49, 0.5, 0.61], "900 K": [0.5, 0.5, 0.51, 0.63]}, "seebeck_mass_in_electron_masses": {"300 K": [null, null, null, null], "600 K": [null, null, null, null], "900 K": [null, null, null, null]}, "overlap_of_these_bands_eV": 3.47}, "structure": {"origin_choice": 2, "cell": {"a": 4.356, "c": 8.938}, "sites": [["Sr", "2c", 0.25, 0.25, 0.1675], ["Sn", "2c", 0.25, 0.25, 0.5517], ["P", "2c", 0.25, 0.25, 0.8264]], "relaxed_in": "r²SCAN+rVV10", "starting_structure": "a calculated one from the Materials Project"}, "ground_state": {"method": "r²SCAN+rVV10", "program": "dft", "energy_above_hull_meV_per_atom": 0, "magnetic_order": "none"}, "notes_on_the_results": {"notes": ["The bands are r²SCAN's, corrected by a fit to HSE06's own levels at 54 k-points. Near the edges the fit misses a point that is left out of it by about 13 meV, on average.", "The bands have an overlap of 3.47 eV, against an overlap of 3.02 eV in r²SCAN with spin–orbit coupling. A narrow gap or an overlap can change much with the method, and these results with it.", "Within 0.3 eV of their top, the valence bands have maxima at R (2 valleys). Valleys with a barrier of under 15 meV between them count as one. Where two bands cross, the interpolation can make the crossing look like a valley.", "The sums count the calculated bands' states within 1.2 eV of the band edges, with BoltzTraP2's limit on the Fermi function's argument (fd._FD_XMAX) set to 60. For the second set, our script finds the mean squared velocity at each energy in bins of 0.005 meV, on up to eight randomly shifted k-meshes.", "BoltzTraP2 interpolated the bands from 1,307 k-points that symmetry leaves distinct, and misses further points in and around the overlap by about 8 meV. The crystal's lattice planes lie up to 8.9 Å apart, so each k-point near a band edge was put on a line of 12 across the zone, at right angles to those planes. As a check, the sums were repeated with lines of half as many, and with a Fourier series that is smoother from one line to the next, and on a coarser mesh of the interpolated bands, each time with other random shifts. That changes the given tables of Seebeck coefficients and conductivities by 1% or less, with a coefficient's size taken as at least 86 μV/K and at most 500.", "If the real crystal has a gap, even HSE06 may leave it too narrow or closed, since the structure was relaxed without one, which can move the bonds that set it.", "The undoped crystal's own electrons and holes change the coefficient by 10 μV/K or more up to 10²¹ per cm³ at 300 K, up to 10²¹ at 600 K and up to 10²¹ at 900 K, and the second set's often at heavier doping and lower temperature too. Those values, of which some even have their sign reversed, hang on the overlap, and on giving electrons and holes the same relaxation time.", "The undoped values hang on the overlap, and the coefficient above all on the assumption that electrons and holes have the same relaxation time.", "No doping that was calculated gives the coefficient the carriers' own sign, so they have no power factor."]}, "run_times": {"this_property": ["r²SCAN single point, 2 runs (6 atoms): 6 s (64 k-points) and 12 s (512 k-points) on 4 vCPUs (AMD EPYC).", "r²SCAN single point with band energies (6 atoms, 294 k-points, bands at 144 k-points): 14 s on 4 vCPUs (AMD EPYC).", "r²SCAN+SOC single point with band energies, 13 runs (6 atoms, 294 k-points): from 9 s (bands at 11 k-points) to 70 s (bands at 158 k-points) on 16 vCPUs, summing to 6.1 min.", "Gaussian-process model of a hybrid's correction to the bands, 4 runs: 1 s each on 4 vCPUs (Intel Xeon), summing to 4 s.", "HSE06+SOC single point with band energies, 3 runs (6 atoms, 75 k-points, light settings): from 5.0 min (bands at 12 k-points) to 6.3 min (bands at 18 k-points) on 16 vCPUs (AMD EPYC), summing to 17 min.", "BoltzTraP2, band interpolation and Boltzmann transport, 4 runs (6 atoms, 12 bands): from 41 s to 98 s (both of those: 1,307 irreducible k-points) on 4 vCPUs (AMD EPYC), summing to 4.5 min.", "BoltzTraP2, band interpolation and search for valleys (6 atoms, 12 bands, 681 irreducible k-points): 19 s on 4 vCPUs (AMD EPYC).", "Together these used 6.5 vCPU-hours."]}}